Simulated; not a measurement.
{"formula": "Pd3Cu", "space_group": "I4/mmm", "property": "plasma frequency and Fermi velocity", "method": {"name": "r²SCAN", "program": "The DFT code and BoltzTraP2 26.3.1", "known_error": "In our tests on 28 metals, its plasma frequencies missed the measured ones by 13% in the median and were mostly too high, most of all in the magnets Fe and FeSn, at 1.7 and 2.6 times the measured."}, "notes": ["BoltzTraP2 interpolated the bands from 2041 irreducible k-points. The sums over the Fermi surface are at 300 K, without spin–orbit coupling. The plasma frequency is Drude's, unscreened. All electrons are taken to have one mean free path λ, which isn't calculated. Correlations that make electrons heavier are left out.", "These are the figures of the magnetic order that is given, and can change much with that order."], "caution": "The crystal's structure or ground state is in some doubt; see the notes after the results.", "structure": {"cell": {"a": 3.825, "c": 7.746}, "sites": [["Pd", "2a", 0, 0, 0], ["Pd", "4d", 0, 0.5, 0.25], ["Cu", "2b", 0, 0, 0.5]], "relaxed_in": "r²SCAN", "starting_structure": "a calculated one from the Materials Project"}, "values": {"plasma_frequency_eV": 4.83, "rms_fermi_velocity_1e5_m_per_s": 3.53, "resistivity_times_mean_free_path_1e-16_ohm_m2": 9.93, "lowest_plasma_frequency_eV": 4.24, "highest_plasma_frequency_eV": 5.11, "resistivity_times_mean_free_path_along_best_axis_1e-16_ohm_m2": 9.12, "resistivity_times_mean_free_path_along_worst_axis_1e-16_ohm_m2": 12.1, "spin_polarisation_of_current_percent": 13}, "ground_state": {"method": "r²SCAN", "program": "dft", "energy_above_hull_meV_per_atom": 6, "magnetic_order": "ferromagnetic", "kind_of_order_is_decided_in_this_method": false}, "notes_on_the_results": {"notes": ["The plasma frequency is 5.11 eV in the ab plane and 4.24 along c, with a root mean square of 4.83.", "The resistivity times λ is 9.12 × 10⁻¹⁶ Ω m² in the ab plane and 12.1 along c, with a harmonic mean of 9.93.", "The mean plasma frequency is 3.64 eV for the majority spin and 3.18 eV for the minority spin, which add in squares. In these sums the two spins have 0.22 and 0.80 states per eV and atom, with root-mean-square velocities of 5.72 and 2.62 × 10⁵ m/s. With one relaxation time, the current's spin polarisation is 13%, in favour of the majority spin.", "The remaining notes are on the crystal's structure and ground state.", "Another structure of this formula, one built by analogy with a form of Pd₃Au, in space group Pm-3m, lies 6 meV per atom below the crystal.", "The magnetic order is undecided, since the lowest states are too close to rank with confidence. DFT often gives a metal weak moments that the real one lacks, so this one's may not be real."]}, "run_times": {"this_property": ["r²SCAN single point with band energies, 9 runs (4 atoms, 3,456 k-points, spin-polarised): from 11 s (bands at 163 k-points) to 17 s (bands at 681 k-points) on 16 vCPUs (AMD EPYC), summing to 2.1 min.", "BoltzTraP2, band interpolation and Boltzmann transport, 4 runs (4 atoms, 12 bands): from 33 s (851 irreducible k-points) to 70 s (2,041 irreducible k-points) on 4 vCPUs (AMD EPYC), summing to 2.9 min.", "Together these used 45 vCPU-minutes."]}}